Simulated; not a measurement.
{"formula": "Y2MgBi", "space_group": "P4/mmm", "property": "altermagnetism and spin splitting", "method": {"name": "r²SCAN+rVV10", "program": "dft", "known_error": "Its classing of a given order agreed with a second analysis for all 137 antiferromagnets in our tests, so it is as sure as the calculated order and structure."}, "notes": ["These values belong to the calculated collinear order, which may well not be the real one, and another order would have others.", "The values leave out spin–orbit coupling.", "The remaining notes are on the crystal's structure and ground state.", "r²SCAN+rVV10 can give a metal moments that are too large, or that the real one lacks, and can choose the wrong order."], "structure": {"cell": {"a": 4.039, "c": 6.73}, "sites": [["Y", "2g", 0, 0, 0.2543], ["Mg", "1c", 0.5, 0.5, 0], ["Bi", "1d", 0.5, 0.5, 0.5]], "relaxed_in": "r²SCAN+rVV10", "starting_structure": "a calculated one from the Alexandria database"}, "values": {"is_altermagnet": false, "largest_spin_moment_within_a_sphere_μB": 0.28}, "ground_state": {"method": "r²SCAN+rVV10", "program": "dft", "energy_above_hull_meV_per_atom": 80, "magnetic_order": "antiferromagnetic"}, "notes_on_the_results": {"notes": ["In the calculated order, spins are parallel out to 3.42 Å, and opposed in half of the Y–Y pairs at 4.04 Å and in half at 5.22 Å. The real crystal's pattern can be another.", "It isn't an altermagnet, since a translation takes one spin's atoms to the other's, which makes the two spins' bands the same at every k-point. None of the orders that were searched is one."]}}